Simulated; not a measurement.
{"formula": "La3Pd7Cu2", "space_group": "R-3m", "property": "optical response and colour of a metal", "method": {"name": "r²SCAN", "program": "dft", "known_error": "In our tests on 21 metals, its reflectance near 633 nm missed the measured one by 4 percentage points in the median, but by 19 to 28 in copper, TiN and AuAl₂, and in an earlier test by 38 in VN."}, "notes": ["The spectrum is that of independent particles, without local fields or spin–orbit coupling. The free electrons' damping isn't calculated, but taken as 0.1 eV. The transitions between bands are smeared by 0.1 eV, and their lifetimes, which would smooth peaks and dips, are left out.", "A reflectance is a flat surface's at normal incidence, and the colour is that of its mirror reflection in daylight. They and ε are means over polarisations. The film is free-standing and has that mean ε, and the sunlight is AM1.5G. The sphere is far smaller than the wavelength, and a value for a range is a mean over photon energy.", "r²SCAN misplaces the f levels of La, so the transitions from or to them are unreliable.", "The lowest plasmon is taken as the first energy at which ε₁ rises through zero with an ε₂ under 2, or under 5 if that zero is sharp. The strongest peak of energy loss can lie far higher. Over 8 eV ε₁ often grazes zero, so the plasmon can be many eV wide, and another zero could have counted. Its energy hasn't been tested against measurement."], "structure": {"cell": {"a": 5.46, "c": 25.967}, "sites": [["La", "3a", 0, 0, 0], ["La", "6c", 0, 0, 0.1384], ["Pd", "3b", 0, 0, 0.5], ["Pd", "18h", 0.1658, 0.8342, 0.2539], ["Cu", "6c", 0, 0, 0.3334]], "relaxed_in": "r²SCAN", "starting_structure": "a calculated one from the Alexandria database"}, "values": {"unscreened_plasma_energy_of_free_electrons_eV": 2.88, "least_unscreened_plasma_energy_over_polarisations_eV": 2.51, "polarisation_of_plasmon_and_onset": "along c", "lowest_plasmon_eV": 9.24, "interband_onset_eV": null, "reflectance_percent": {"450 nm": 54, "550 nm": 56, "633 nm": 57, "650 nm": 57}, "permittivity_at_633_nm": {"ε1": -0.92, "ε2": 23}, "interband_ε2": {"0.5 eV": 72, "0.75 eV": 46, "1 eV": 31, "1.25 eV": 31, "1.5 eV": 30, "2 eV": 22, "3 eV": 16, "5 eV": 7.6}, "plasmonic_quality_−ε1/ε2_at_633_nm": 0.04, "colour_CIELAB": {"L*": 80, "a*": 0, "b*": 2, "C*": 2}, "sunlight_absorbed_by_an_opaque_piece_percent": 42, "daylight_through_a_10_nm_film_percent": 22, "width_of_hyperbolic_range_eV": 0.0, "absorption_of_a_small_sphere_in_water_um2_per_um3": {"400 to 700 nm": 14, "700 to 1350 nm": 4.6}, "mean_interband_ε2_from_800_to_2500_nm": 40}, "ground_state": {"method": "r²SCAN", "program": "dft", "energy_above_hull_meV_per_atom": 37, "magnetic_order": "none"}, "notes_on_the_results": {"notes": ["The free electrons' plasma energy is 2.88 eV (2.5 across c and 3.5 along c). The plasmon is given for light polarised along c, where the crystal conducts best. That polarisation's ε₁ first rises through zero at 1.10 eV, but with an ε₂ of 34 that is too damped to count as a plasmon. The lowest zero that is sharp, or has little loss, is the plasmon at 9.24 eV.", "For light polarised along c, the ε₂ of the transitions between bands is already over 1 at 0.3 eV, the lowest energy that is looked at, so no onset is given. A clear window, in which it stays under 1 just above the plasmon, is looked for only where the plasmon lies under 5 eV.", "At 633 nm, by axis, ε is 4.7 + 22i across c and −12 + 25i along c. Depending on the polarisation, it reflects 52% across c and 68% along c, a contrast of 16 points.", "The absorption of a small sphere of it in water has no strong, clear peak between 0.5 and 5 eV, but rises to 71 μm² per μm³ by 5 eV. The sphere's plasmon needs ε₁ near −3.5 and a small ε₂.", "From 1.47 eV to 2.75 eV, ε₁ is negative for one polarisation and positive for another, and that is the widest of several such stretches. But to count as hyperbolic it has to be larger in size than ε₂ in both, and no such range is 0.05 eV wide. Within that stretch it comes nearest at 1.92 eV, where ε is 4.7 + 21i across c and −11 + 27i along c."]}, "run_times": {"this_property": ["r²SCAN single point with independent-particle optics (12 atoms, 256 k-points, 237 bands, k·p interpolation between the k-points): 4.4 min on 4 vCPUs (AMD EPYC)."]}}